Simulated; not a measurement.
{"formula": "SiAs2", "space_group": "Pa-3", "property": "relaxed structure and ground state", "method": {"name": "optB86b-vdW", "program": "VASP 6.6.1", "in_general": "The crystal is relaxed with density functional theory in VASP, a plane-wave PAW code, using optB86b-vdW, a nonlocal van der Waals functional, with spin. DFT starts from a learned potential's guess (PET-MAD or PET-OMat) where that lies near the starting structure, and from the starting structure too where the guess goes far. A few collinear magnetic orders are tried wherever a moment survives, and the relaxation keeps the starting symmetry unless such an order lowers it. All this is at 0 K, for perfectly ordered crystals, without zero-point energy, spin–orbit coupling or a Hubbard U. VASP gives the energies, forces and stresses, and our own optimiser moves the atoms and the cell, with the stress corrected for the finite cutoff."}, "values": {"volume_Å3_per_atom": 18.7, "density_g_per_cm3": 5.27, "formation_energy_eV_per_atom": 0.027, "band_gap_eV": 0.0, "magnetic_order": "none"}, "structure": {"cell": {"a": 6.077}, "sites": [["Si", "4a", 0, 0, 0], ["As", "8c", 0.3846, 0.3846, 0.3846]], "relaxed_in": "optB86b-vdW", "starting_structure": "a calculated one from the Materials Project", "before_relaxation": {"space_group": "Pa-3", "cell": {"a": 6.104}, "sites": [["Si", "4a", 0, 0, 0], ["As", "8c", 0.3843, 0.3843, 0.3843]]}}, "notes_on_the_results": {"notes": ["Relaxed SiAs₂: space group Pa-3, 12 atoms in the primitive cell, 18.70 Å³ per atom, 5.27 g/cm³", "Neighbours: Si has 6 As at 2.54 Å [SiAs₆ octahedron, angles 86 to 94°]. As has 1 As at 2.43 Å and 3 Si at 2.54 Å.", "Formation energy: 0.027 eV per atom, from Si (space group Fd-3m) and grey As (space group R-3m).", "Magnetism: no moments survive from a start with parallel spins.", "Band gap (optB86b-vdW): none, so it is a metal. Its electrons could fill whole bands, but these overlap the next by at least 0.88 eV. The density of states at the Fermi level, averaged over about 0.1 eV, is 0.19 per eV per atom."]}, "run_times": {"this_calculation": ["VASP, optB86b-vdW single point, 2 runs (12 atoms): 30 s (3×3×3 k-mesh, spin-polarised, light settings) and 63 s (250 k-points) on 16 vCPUs (AMD EPYC).", "The learned potential PET-OMat, finite-difference Hessian to precondition DFT's relaxation (12 atoms): 11 s on 4 vCPUs (Intel Xeon).", "VASP, optB86b-vdW relaxation (12 atoms, 5×5×5 k-mesh, 4 steps): 2.0 min on 16 vCPUs (AMD EPYC).", "VASP, optB86b-vdW single point with band energies (12 atoms, 250 k-points, bands at 35 k-points): 73 s on 16 vCPUs (Intel Xeon).", "Together these used 77 vCPU-minutes."]}}